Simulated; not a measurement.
{"formula": "HfTaSe4", "space_group": "P2/m", "property": "optical response and colour of a metal", "method": {"name": "r²SCAN+rVV10", "program": "dft", "known_error": "In our tests on 21 metals, its reflectance near 633 nm missed the measured one by 4 percentage points in the median, but by 19 to 28 in copper, TiN and AuAl₂, and in an earlier test by 38 in VN."}, "notes": ["The spectrum is that of independent particles, without local fields or spin–orbit coupling. The free electrons' damping isn't calculated, but taken as 0.1 eV. The transitions between bands are smeared by 0.1 eV, and their lifetimes, which would smooth peaks and dips, are left out.", "A reflectance is a flat surface's at normal incidence, and the colour is that of its mirror reflection in daylight. They and ε are means over polarisations. The film is free-standing and has that mean ε, and the sunlight is AM1.5G. The sphere is far smaller than the wavelength, and a value for a range is a mean over photon energy.", "Local fields would change ε most for light polarised perpendicular to its layers.", "The lowest plasmon is taken as the first energy at which ε₁ rises through zero with an ε₂ under 2, or under 5 if that zero is sharp. The strongest peak of energy loss can lie far higher. Over 8 eV ε₁ often grazes zero, so the plasmon can be many eV wide, and another zero could have counted. Its energy hasn't been tested against measurement."], "structure": {"cell": {"a": 6.271, "b": 3.601, "c": 6.703, "beta": 107.57}, "sites": [["Hf", "1a", 0, 0, 0], ["Ta", "1e", 0.5, 0.5, 0], ["Se", "2m", 0.2581, 0, 0.7505], ["Se", "2n", 0.2558, 0.5, 0.2518]], "relaxed_in": "r²SCAN+rVV10", "starting_structure": "a calculated one from the Alexandria database"}, "values": {"unscreened_plasma_energy_of_free_electrons_eV": 3.46, "least_unscreened_plasma_energy_over_polarisations_eV": 1.17, "polarisation_of_plasmon_and_onset": "in the direction in which the crystal conducts best", "lowest_plasmon_eV": 19.92, "interband_onset_eV": null, "reflectance_percent": {"450 nm": 26, "550 nm": 38, "633 nm": 44, "650 nm": 44}, "permittivity_at_633_nm": {"ε1": 1.2, "ε2": 11}, "interband_ε2": {"0.5 eV": 1.7, "0.75 eV": 1.7, "1 eV": 3.5, "1.25 eV": 5.6, "1.5 eV": 7.8, "2 eV": 9.8, "3 eV": 3.5, "5 eV": 8.3}, "colour_CIELAB": {"L*": 68, "a*": 1, "b*": 17, "C*": 17}, "sunlight_absorbed_by_an_opaque_piece_percent": 62, "daylight_through_a_10_nm_film_percent": 52, "width_of_hyperbolic_range_eV": 0.52, "absorption_of_a_small_sphere_in_water_um2_per_um3": {"400 to 700 nm": 20, "700 to 1350 nm": 6.7}, "mean_interband_ε2_from_800_to_2500_nm": 4.0}, "ground_state": {"method": "r²SCAN+rVV10", "program": "dft", "energy_above_hull_meV_per_atom": 52, "magnetic_order": "none"}, "notes_on_the_results": {"notes": ["The free electrons' plasma energy is 3.46 eV (4.4 along b, 3.9 along a and 1.2 perpendicular to the ab plane). The plasmon is given for light polarised in the direction in which the crystal conducts best. That polarisation's ε₁ first rises through zero at 1.08 eV, but with an ε₂ of 5.3 that is too damped to count as a plasmon. The lowest zero that is sharp, or has little loss, is the plasmon at 19.92 eV.", "Up to 8 eV, the mean ε₂ of the transitions between bands has local peaks of 13 at 1.8 eV and 10 at 6.3 eV. For light polarised in the direction in which the crystal conducts best, the ε₂ of the transitions between bands is already over 1 at 0.3 eV, the lowest energy that is looked at, so no onset is given. But it falls under 1 higher up. Counting only energies below 5 eV, it stays there longest from 0.72 eV, and that stretch ends at 0.92 eV. A clear window, in which it stays under 1 just above the plasmon, is looked for only where the plasmon lies under 5 eV.", "At 633 nm, by axis, ε is −6.0 + 16i along a, 0.37 + 13i along b and 9.3 + 4.4i perpendicular to the ab plane. Depending on the polarisation, the reflectance runs from 29 to 59%, a contrast of 30 points.", "Between 0.5 and 5 eV, a small sphere of it in water absorbs with its most prominent peak at 2.43 eV, where its cross-section for each volume is 26 μm² per μm³ and ε is −1.3 + 4.9i for the polarisation that absorbs most. The sphere's plasmon needs ε₁ near −3.5 and a small ε₂.", "From 0.46 eV to 0.98 eV the crystal is hyperbolic: ε₁ is negative for one polarisation and positive for another, and in both larger in size than ε₂. The loss matters least at 0.65 eV, where ε is −33 + 8.0i along b and 5.6 + 0.80i perpendicular to the ab plane. Its lower end is set by the positive ε₁, and just beyond it ε is 2.0 + 2.1i perpendicular to the ab plane. Its upper end is set by the negative ε₁, and just beyond it ε is −3.7 + 3.9i along b."]}, "run_times": {"this_property": ["r²SCAN+rVV10 single point with independent-particle optics (6 atoms, 384 k-points, 192-point k-mesh for the optics, 104 bands, k·p interpolation between the k-points): 43 s on 4 vCPUs (AMD EPYC)."]}}